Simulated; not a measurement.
{"formula": "MgCo2Mn4O12", "space_group": "C2", "property": "Bader charges", "method": {"name": "r²SCAN+U+rVV10 (U = 2.3 eV on Co and 1.7 eV on Mn), with Bader's analysis of the density", "program": "our DFT code", "known_error": "In our tests on over 100 crystals, our DFT code's and VASP's mean charges of an element differed by 0.01 e in the median, and by about 0.3 e at most, in perchlorates, where our DFT code's match a calculation with all the electrons."}, "notes": ["Sites are numbered by element in the order of the structure's list, and are given only where an element's atoms differ by 0.05 e or more.", "A Bader charge is not an oxidation state: in a salt it's usually smaller, and in an alloy it also counts how the atoms share the space.", "Our own script averages the atoms' charges, and gives any maximum of the density on a bond between two like atoms of a non-metal or metalloid to those atoms.", "The remaining notes are on the crystal's structure and ground state.", "In our tests on oxides, the gap in r²SCAN with a U missed measured ones by 0.5 eV on average, and was about as often too wide as too narrow.", "r²SCAN+U+rVV10 can choose the wrong magnetic order, or give one to a crystal that really has none."], "caution": "The crystal's structure or ground state is in some doubt; see the notes after the results.", "values": {"mean_charges_e": {"Mg": 1.78, "Co": 1.48, "Mn": 1.98, "O": -1.06}, "charges_of_unlike_sites_e": {"O1": -1.16, "O2": -0.93, "O3": -0.97, "O4": -1.15, "O5": -1.16, "O6": -0.96}, "mean_basin_volumes_Å3": {"Mg": 5.2, "Co": 7.2, "Mn": 6.6, "O": 12.4}}, "structure": {"cell": {"a": 8.466, "b": 4.876, "c": 9.597, "beta": 99.4}, "sites": [["Mg", "2a", 0, -0.003, 0], ["Co", "4c", 0.2066, 0.1588, 0.2614], ["Mn", "4c", 0.0396, 0.6557, 0.2657], ["Mn", "4c", 0.128, 0.1585, 0.7346], ["O", "4c", 0.018, 0.3148, 0.1541], ["O", "4c", 0.0576, 0.9914, 0.3629], ["O", "4c", 0.1084, 0.4914, 0.6371], ["O", "4c", 0.1403, 0.8317, 0.8463], ["O", "4c", 0.1803, 0.8276, 0.1541], ["O", "4c", 0.2248, 0.4923, 0.3629]], "relaxed_in": "r²SCAN+U+rVV10 (U = 2.3 eV on Co and 1.7 eV on Mn)", "starting_structure": "a calculated one from the Alexandria database"}, "ground_state": {"method": "r²SCAN+U+rVV10", "program": "our DFT code", "energy_above_hull_meV_per_atom": 87, "magnetic_order": "ferromagnetic", "kind_of_order_is_decided_in_this_method": false}, "notes_on_the_results": {"notes": ["The remaining notes are on the crystal's structure and ground state.", "Another structure of this formula, one from the Materials Project in space group P1, lies 10 meV per atom below the crystal.", "The magnetic order is undecided, since the lowest states are too close to rank with confidence.", "The gap depends on the order: in r²SCAN+U+rVV10 and on the same k-points, another state, with opposed spins and no net moment, has a gap that is 0.09 eV wider."]}, "run_times": {"this_property": ["Our DFT code, r²SCAN+U+rVV10 single point with Bader charges (19 atoms, 256 k-points, spin-polarised): 91 s on 16 vCPUs (AMD EPYC)."]}}